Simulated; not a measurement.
{"formula": "Ba4Se2BrCl", "space_group": "P2/m", "property": "band gap", "method": {"name": "HSE06, without phonons or spin–orbit coupling", "program": "dft", "known_error": "In our tests HSE06 closed several narrow gaps, of up to 0.3 eV, and an optical one of 0.75 eV. A zero can also be false where the real crystal has a lower symmetry."}, "notes": ["The calculation keeps the crystal's symmetry, so it could miss a gap that needs orbitals or charges to order, or atoms to pair."], "values": {"band_gap_eV": 0.0}, "structure": {"cell": {"a": 7.896, "b": 4.63, "c": 8.018, "beta": 109.9}, "sites": [["Ba", "2m", 0.2386, 0, 0.7427], ["Ba", "2n", 0.241, 0.5, 0.2507], ["Se", "1a", 0, 0, 0], ["Se", "1f", 0, 0.5, 0.5], ["Br", "1e", 0.5, 0.5, 0], ["Cl", "1g", 0.5, 0, 0.5]], "relaxed_in": "r²SCAN+rVV10", "starting_structure": "a calculated one from the Alexandria database"}, "ground_state": {"method": "r²SCAN+rVV10", "program": "dft", "energy_above_hull_meV_per_atom": 31, "band_gap_eV": 0.0, "magnetic_order": "none"}, "run_times": {"this_property": ["HSE06 single point with band energies (8 atoms, 54 k-points, bands at 12 k-points): 34 s on 16 vCPUs (Intel Xeon)."]}}